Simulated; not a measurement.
{"formula": "Ba2Sr(PO4)2", "space_group": "R-3m", "property": "relaxed structure and formation energy", "method": {"name": "r²SCAN", "program": "dft", "known_error": "On oxides and halides in our tests, it missed measured formation enthalpies by 0.07 eV per atom and volumes by 1% on average. Its competing phases and elements may have used any of our builds. Put on one zero, their energies agreed within 0.13 meV per atom in nine of ten, but about one magnetic run in fifty ended in another state."}, "notes": ["The hull is built from a list of measured and predicted phases of these elements, in the same method. Most of those were relaxed by a learned potential and then loosely by DFT, which in a few left the potential's cell as it was.", "A label such as O1 counts that element's sites, in the structure's order.", "The formation energy is relative to bcc Ba, fcc Sr (ferromagnetic in r²SCAN, unlike the real metal; the moments lower that metal by about 8 meV per Sr atom), black P (measured enthalpies usually start from red P or else from white P, which lies higher) and O₂ molecules.", "Our list of phases has no other structure of this formula, so none was compared.", "The relaxed crystal is itself among the listed phases, one from the Materials Project.", "The gap in r²SCAN is typically 20 to 30% too narrow, by our tests."], "caution": "Some of these results are doubtful; see the notes after them.", "values": {"formation_energy_eV_per_atom": -3.145, "energy_above_hull_meV_per_atom": 9, "cohesive_energy_eV_per_atom": 5.87, "band_gap_eV": 6.12, "gap_is_direct": false, "least_direct_gap_eV": 6.15, "density_g_per_cm3": 4.97, "volume_Å3_per_atom": 14.19, "magnetic_order": "none", "dimensions_of_bonding": 3, "is_polar": false, "nearest_neighbours_Å": {"P–O": 1.53, "Ba–O": 2.55, "Sr–O": 2.64}, "neighbours": {"Ba": "10 O (1 at 2.55, 6 at 2.85 and 3 at 2.90 Å)", "Sr": "12 O (6 at 2.64 and 6 at 3.20 Å)", "P": "4 O (1 at 1.53 and 3 at 1.55 Å)", "O1": "1 P at 1.53 Å, 1 Ba at 2.55 Å and 3 Sr at 3.20 Å", "O2": "1 P at 1.55 Å, 1 Sr at 2.64 Å and 3 Ba (2 at 2.85 and 1 at 2.90 Å)"}, "shortest_distances_of_other_pairs_Å": {"Sr–P": 3.52, "Ba–Ba": 3.62}, "lowest_mixture_of_other_formulas": [{"formula": "Ba3(PO4)2", "space_group": "R-3m", "share_of_atoms": 0.667, "formation_energy_eV_per_atom": -3.151, "structure_is_from": "the Materials Project"}, {"formula": "Sr3(PO4)2", "space_group": "R-3m", "share_of_atoms": 0.333, "formation_energy_eV_per_atom": -3.162, "structure_is_from": "the Materials Project"}], "energy_above_that_mixture_meV_per_atom": 9}, "structure": {"cell": {"a": 5.547, "c": 20.773}, "sites": [["Ba", "6c", 0, 0, 0.2072], ["Sr", "3a", 0, 0, 0], ["P", "6c", 0, 0, 0.4035], ["O", "6c", 0, 0, 0.33], ["O", "18h", 0.1521, 0.8479, 0.5712]], "relaxed_in": "r²SCAN", "before_relaxation": {"source": "a calculated one from the Materials Project", "space_group": "R-3m", "cell": {"a": 5.613, "c": 21.082}, "sites": [["Ba", "6c", 0, 0, 0.2086], ["Sr", "3a", 0, 0, 0], ["P", "6c", 0, 0, 0.4039], ["O", "6c", 0, 0, 0.3307], ["O", "18h", 0.1518, 0.8482, 0.5712]]}}, "notes_on_the_results": {"notes": ["A learned potential took the relaxation's first steps, and DFT finished it. Its relaxation looked for no distortion of lower symmetry, except any that an order of spins or orbitals brings. A separate calculation of its harmonic phonons, in the same method, gave an imaginary mode. That may mean that the crystal would distort at 0 K. These values are for the structure as given.", "Through its 10 O, Ba shares faces with 3 Ba and 4 Sr, edges with 3 P, and corners with 6 Ba and 4 P. Through its 12 O, Sr shares faces with 8 Ba, and edges with 6 Sr and 6 P. Through its 4 O, P shares edges with 3 Ba and 3 Sr, and corners with 4 Ba.", "No moments survive from a start with parallel spins.", "The band gap is indirect, from the zone-boundary point k = (0, 0, 1.5) to a point near k = (0.18, 0, 1.47). At their nearest, the two edges' k-points lie 0.24 Å⁻¹ apart. The least direct gap lies at a point near k = (0.17, 0, 1.47). Here k is in the reciprocal axes of the conventional cell."]}, "run_times": {"relaxation_and_ground_state": ["The learned potential PET-MAD, first guess at the structure, which DFT may not use (13 atoms): 12 s on 4 vCPUs (AMD EPYC).", "r²SCAN single point, 2 runs (13 atoms): 6 s (4×4×4 k-mesh, spin-polarised) and 8 s (245 k-points) on 4 vCPUs (Intel Xeon 6975P-C).", "r²SCAN relaxation (13 atoms, 4×4×4 k-mesh, 6 steps): 12 s on 4 vCPUs (AMD EPYC).", "r²SCAN single point with band energies, 3 runs (13 atoms, 4×4×4 k-mesh): from 9 s (bands at 11 k-points) to 23 s (bands at 30 k-points) on 4 vCPUs, summing to 45 s.", "Together these used 5.5 vCPU-minutes."]}}